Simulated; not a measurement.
{"formula": "NiIn", "space_group": "P6/mmm", "property": "Raman spectrum", "method": {"name": "harmonic modes at Γ, from force constants by perturbation theory in r²SCAN", "program": "The DFT code, with our own scripts for the modes and their symmetries", "known_error": "In our tests on 8 metals, half of 23 measured Raman lines were met within 2.1%, but three were 13 to 15% off."}, "notes": ["The lines' areas aren't calculated.", "The k-points can move a metal's low modes far: in our tests a denser mesh raised one by half in one metal, and made a large imaginary one real in another."], "caution": "Some of these results are doubtful; see the notes after them.", "structure": {"cell": {"a": 5.222, "c": 4.323}, "sites": [["Ni", "3f", 0.5, 0, 0], ["In", "1a", 0, 0, 0], ["In", "2d", "1/3", "2/3", 0.5]], "relaxed_in": "r²SCAN", "starting_structure": "a calculated one from the Materials Project"}, "values": {"lines_allowed_by_symmetry": 1, "strongest_line_cm-1": 144, "strongest_line_percent_of_area": null, "strongest_line_efficiency_1e-9_per_cm_per_sr": null, "total_efficiency_1e-9_per_cm_per_sr": null, "lines": [{"frequency_cm-1": 144, "symmetry": "E2g", "kinetic_energy_and_motion": "In 100%"}], "optical_modes_by_where_symmetry_allows_them": {"Raman": "E2g", "infrared": "2A2u + 3E1u", "neither Raman nor infrared": "B1g + B1u + B2u + E2u"}}, "ground_state": {"method": "r²SCAN", "program": "dft", "energy_above_hull_meV_per_atom": 0, "magnetic_order": "none"}, "notes_on_the_results": {"notes": ["In r²SCAN the crystal has no gap, so any laser would be in resonance.", "A separate calculation of its harmonic spectrum, by frozen waves, found no imaginary mode at its own wavevectors.", "The remaining notes are on the crystal's structure and ground state.", "Learned potentials relaxed some other structures of this formula and put them higher, and DFT didn't calculate them, so one may still be lower."]}, "run_times": {"this_property": ["r²SCAN DFPT Γ-point phonons with their ground state (6 atoms, 1,200 k-points): 6.2 min on 16 vCPUs (AMD EPYC)."]}}